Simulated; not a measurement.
{"film": "amorphous In–Ga–Zn oxide (In:Ga:Zn = 1:3:6)", "defect": "an oxygen vacancy", "method": "Plane-wave PAW DFT in VASP 6.6.1, with the potentials In_d, Ga_d_GW, Zn, O and H, at 450 eV, in a periodic amorphous cell of about 72 metal atoms, made self-consistent at the one k-point (¼, ¼, ¼). Each run begins with a rough one in PBEsol, which in a charged cell gives a BRMIX warning, as it starts from neutral atoms. Every run is a single point at a structure that r²SCAN relaxed in our DFT code, in a cell that a learned potential had quenched. A defect's structure is a minimum from a search about one site. It needn't be the lowest there, nor its charge the stable one. The cell has one defect for about 100 O, and a uniform background cancels any charge. Its O are matched to the perfect film's by the least movement, which also names any vacant site, and a distance from the defect is from the nearest of that site and its H. r²SCAN and LAK are meta-GGAs, and HSE06 is a screened hybrid. A shift is a core electron's binding energy, as XPS sees it, less its element's mean in the perfect cell. An initial-state shift has no hole, and is that of the depth of r²SCAN's 1s level, for the metals too. A shift with the hole comes from the cost in total energy of taking an electron from one atom's O 1s, In 3d, Ga 2p or Zn 2p shell and out of the cell, while the valence electrons relax, without spin, and the atoms and the other core electrons are held. That cost less the 1s level's depth is set against its mean over eight O, or two atoms of that metal, drawn at random from the perfect cell, and the difference is added to the initial-state shift. A defect's cell is aligned with the perfect one on the levels of the half of the atoms that lie furthest from the defect. The atoms described are any hydroxyl's O, the nearest metal to any H on metal and, where electrons are trapped, the nearby metal or pair of metals whose spheres gain most s electrons in r²SCAN. Beside an H, those must also match the metals that hold the electrons in our DFT code. If that leaves no O or no metal, the most changed one is added, which is that within 4 Å whose 1s level the defect moves most, up or down. In, Ga and Zn count as bonded to O within 2.65, 2.35 and 2.5 Å, and to H within 2.45, 2.2 and 2.25, and H to O within 1.3.", "film's_making": "The film is modelled by 8 cubic, periodic and stoichiometric cells of 154 atoms, with no surface and no hydrogen of their own. A learned potential cooled each from a melt, at 10 K/ps from 1,900 to 700 K, at no pressure. r²SCAN relaxed the cells to zero pressure, though a cube keeps a shear stress of about 1 GPa, and aged them: it put a vacancy (neutral, and +2) or a proton at each O, or a hydride beside each metal atom, relaxed, undid that and relaxed again, and kept any form that was over 0.04 eV lower with no O–O or metal–metal bond. A wider search can still find lower ones. A sputtered or ALD film isn't made so, and its structure may differ.", "known_errors": "An initial-state shift can have the wrong sign beside a defect: in our first 450 or so defects, r²SCAN's hole added 0.4 to 1.0 eV at a hydroxyl, and took 0.3 to 1.0 eV from a metal with trapped electrons, 0.2 ± 0.1 from a hydride's metal and 0.1 ± 0.2 from an O beside a vacancy. Beside a charged defect that was alone, with no free carriers, the shifts would be roughly 0.2 eV higher for each positive charge and lower for each negative one, which can be 100% of them, and that isn't added. The few drawn atoms leave the zero of the shifts with a hole unsure by about 0.04 eV, or 8% of a shift of 0.5 eV. In five defects' cells, a cutoff of 600 eV or four k-points moved r²SCAN's shifts by at most 0.01 eV, or 2% of their mean size. Between gases, such shifts were within about 5% of those of PySCF with all electrons, though each metal had only two or three gases. No larger cell was tried, and no second code has repeated a film.", "lab_check": "Against hydroxyls' measured O 1s shifts in eight crystalline hydroxides and oxyhydroxides, r²SCAN's were 14% (0.16 eV) off on average, mostly too small, which passes our bar of 25%. LAK's and HSE06's were 12% off. In amorphous InGaZnO₄, ZnGa₂O₄ and ZnAl₂O₄, seven separations of O 1s from a metal's line, less the same in that metal's own oxide, were 92% (0.23 eV) off in r²SCAN, which misses that bar, though the sources themselves scatter by 0.1 to 0.3 eV. The shifts of metal–metal bonds in GaSe and InSe had the right sign and were 33% too small, but are too few for a test. No shift at a vacancy or a hydride was checked.", "series": "XPS shifts: oxygen vacancies in amorphous In–Ga–Zn oxide (In:Ga:Zn = 1:3:6)", "cell": {"name": "cell 1, site 138", "atoms_with_no_defect": "In7 Ga21 Zn42 O84", "side_Å": 12.53, "film's_density_g/cm³": 5.44}, "charge": "0", "metals_about_the_vacant_site_in_the_perfect_film": "Ga2Zn2", "atoms_within_4_Å_of_the_defect_or_described_below,_by_their_numbers_in_this_cell,_xyz_in_Å": "the vacant site: 0.00 0.00 0.00; Ga 25: -0.16 0.81 1.17; Ga 15: 1.33 -0.03 -0.96; Zn 69: -0.96 0.98 -1.62; O 134: -0.26 -0.69 2.26; Zn 50: -0.60 -2.23 1.05; O 126: 0.77 0.72 -2.63; O 84: -1.86 1.58 1.48; O 86: 1.69 -1.70 -1.67; O 74: 1.03 2.00 1.93; O 108: 2.93 0.58 -0.33; O 147: -2.15 -0.37 -2.23; O 123: -0.91 -3.04 -0.62; Zn 42: 2.69 1.22 1.49; Zn 63: -3.17 0.01 1.19; O 145: -1.64 2.69 -1.31; O 130: -2.57 -1.84 1.47; Zn 39: -1.51 -2.23 -2.26; Zn 34: 1.39 -1.37 3.03; O 79: 1.07 -3.05 2.01; Zn 66: -1.91 3.31 0.48; Zn 48: 0.95 -1.19 -3.62", "atoms": [{"line": "O 1s of atom 79", "is": "the most changed O within 4 Å", "neighbours_(and_how_many_O_each_metal_has)": "Zn at 1.88 Å (4 O), Zn at 1.99 Å (4 O), Zn at 2.03 Å (4 O), Zn at 2.09 Å (4 O)", "from_the_defect_Å": 3.8, "in_the_perfect_film": "Zn at 1.91 Å (4 O), Zn at 1.98 Å (4 O), Zn at 1.99 Å (4 O), Zn at 2.08 Å (5 O)", "moved_from_there_Å": 0.39, "initial-state_shift_in_r²SCAN_eV": -0.23, "of_which_the_change_from_the_perfect_film_eV": -0.4, "shift_with_the_hole_eV": {"r²SCAN": -0.33, "LAK": -0.33, "HSE06": -0.35}}, {"line": "Ga 2p of atom 15", "is": "a metal with a share of the trapped electrons", "neighbours": "O at 1.82, 1.85 and 1.91 Å; nearest metal Zn at 2.59 Å", "from_the_defect_Å": 1.65, "in_the_perfect_film": "O at 1.79, 1.82, 1.86 and 1.89 Å; nearest metal Zn at 2.77 Å", "moved_from_there_Å": 0.26, "s_electrons_gained_in_r²SCAN": 0.06, "initial-state_shift_in_r²SCAN_eV": -0.02, "of_which_the_change_from_the_perfect_film_eV": 0.15, "shift_with_the_hole_eV": {"r²SCAN": -0.55, "LAK": -0.55, "HSE06": -0.57}}, {"line": "Ga 2p of atom 25", "is": "a metal with a share of the trapped electrons", "neighbours": "O at 1.84, 1.86 and 1.89 Å; nearest metal Ga at 2.74 Å", "from_the_defect_Å": 1.43, "in_the_perfect_film": "O at 1.80, 1.83, 1.84 and 1.91 Å; nearest metal Zn at 2.95 Å", "moved_from_there_Å": 0.51, "s_electrons_gained_in_r²SCAN": 0.05, "initial-state_shift_in_r²SCAN_eV": -0.12, "of_which_the_change_from_the_perfect_film_eV": 0.16, "shift_with_the_hole_eV": {"r²SCAN": -0.65, "LAK": -0.64, "HSE06": -0.68}}], "other_atoms_within_4_Å": {"columns": "the atom (and its neighbours), its distance from the defect in Å, its initial-state shift in r²SCAN, and the change in that from the perfect film, in eV", "rows": ["Zn 69 (3 O, was 4 O) 2.12 0.28 0.60", "O 134 (GaZn2, was GaZn3) 2.38 -0.50 -0.01", "Zn 50 (4 O, was 5 O) 2.53 -0.20 0.15", "O 126 (GaZn3) 2.83 -0.07 -0.06", "O 84 (GaZn3) 2.85 0.14 -0.03", "O 86 (InGaZn) 2.92 -0.40 -0.18", "O 74 (GaZn2) 2.96 -0.48 -0.23", "O 108 (GaZn2) 3.00 -0.21 -0.28", "O 147 (GaZn2) 3.12 -0.39 0.08", "O 123 (Zn3) 3.23 -0.74 0.12", "Zn 42 (4 O) 3.31 -0.13 -0.10", "Zn 63 (4 O) 3.39 -0.10 -0.07", "O 145 (Zn3) 3.41 -0.66 0.03", "O 130 (InZn3) 3.49 -0.31 -0.09", "Zn 39 (4 O) 3.52 -0.80 0.05", "Zn 34 (4 O) 3.60 -0.38 -0.11", "Zn 66 (4 O) 3.85 -0.05 0.02", "Zn 48 (5 O) 3.93 -0.71 -0.14"]}, "initial-state_shifts_in_r²SCAN_of_the_cell's_83_O": {"mean_change_from_the_perfect_film_of_the_11_within_4_Å_eV": -0.09, "greatest_eV": {"here": 1.18, "at_the_same_sites_in_the_perfect_film": 0.93}, "number_over_+0.8_eV": {"here": 1, "at_the_same_sites_in_the_perfect_film": 2}}, "mean_seconds_for_one_hole_on_16_vCPUs,_with_the_last_two_starting_from_r²SCAN's_orbitals": {"the start in PBEsol": 243, "r²SCAN": 323, "LAK": 409, "HSE06": 2562}, "run_times": ["r²SCAN ground state, with core levels and field gradients, in VASP, 2 runs (153 to 154 atoms): 402 to 414 s each on 16 vCPUs (AMD EPYC, Intel Xeon).", "single points with a core hole in r²SCAN, then LAK, then HSE06, in VASP, 3 runs (153 atoms): 3,133 to 4,245 s each on 16 vCPUs (AMD EPYC, Intel Xeon).", "LAK ground state, with core levels and field gradients, in VASP (153 atoms): 596 s on 16 vCPUs (Intel Xeon).", "HSE06 ground state, with core levels and field gradients, in VASP (153 atoms): 2,471 s on 16 vCPUs (AMD EPYC)."]}